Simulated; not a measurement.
{"formula": "Sc4Co3Ga", "space_group": "P4/mmm", "property": "magnetic ground state among collinear orders", "method": {"name": "r²SCAN", "program": "dft", "known_error": "On metals of V to Ni other than oxides and halides in our tests, it told rightly whether a magnet has a net moment or is an antiferromagnet in 82 of 96, made strong magnets' net moments 14% too large on average, and gave moments to 13 of 22 that have no magnetic order. Its competing phases and elements may have used any of our builds. Put on one zero, their energies agreed within 0.13 meV per atom in nine of ten, but about one magnetic run in fifty ended in another state."}, "notes": ["The moments are spins alone, and a site's is that within a sphere whose radius is about 0.4 of its atom's shortest bond.", "A label such as Co1 counts that element's sites, in the structure's order.", "The polarisation is averaged over about 0.1 eV.", "Moments that are too large can reverse the polarisation's sign, as they do in iron.", "r²SCAN puts the magnetic metals Cr, Fe and Co too low in energy beside many of their compounds, so one that has been made can seem unstable, most of all where that element is among its competing phases.", "In our tests r²SCAN made most magnetic metals' net moments too large, a few by over half. A weak moment can be several times too large, and even a large one may not be real."], "caution": "Some of these results are doubtful; see the notes after them.", "values": {"magnetic_order": "ferromagnetic", "kind_of_order_is_decided_in_this_method": true, "net_moment_μB_per_formula_unit": 2.17, "magnetisation_T": 0.19, "site_moments_μB": {"Sc": -0.25, "Co1": 1.35, "Co2": 1.61, "Co3": 1.37}, "spin_polarisation_at_fermi_level_percent": 24, "list_of_orders": [{"order": "parallel spins", "energy_meV_per_magnetic_atom": 0}, {"order": "spins opposed in none of the Co1–Co3 pairs at 3.19 Å, half of the Co1–Co2 pairs at 3.27 Å and none of the Co1–Co1 pairs at 4.51 Å", "energy_meV_per_magnetic_atom": 40}, {"order": "spins opposed in half of the Co1–Co3 pairs at 3.19 Å, none of the Co1–Co2 pairs at 3.27 Å and all of the Co1–Co1 pairs at 4.51 Å", "energy_meV_per_magnetic_atom": 56}, {"order": "spins opposed in all of the Co1–Co3 pairs at 3.19 Å, none of the Co1–Co2 pairs at 3.27 Å and none of the Co1–Co1 pairs at 4.51 Å", "energy_meV_per_magnetic_atom": 119}]}, "structure": {"cell": {"a": 4.521, "c": 6.507}, "sites": [["Sc", "4i", 0, 0.5, 0.2369], ["Co", "1a", 0, 0, 0], ["Co", "1b", 0, 0, 0.5], ["Co", "1c", 0.5, 0.5, 0], ["Ga", "1d", 0.5, 0.5, 0.5]], "relaxed_in": "r²SCAN", "starting_structure": "a calculated one from the Alexandria database"}, "ground_state": {"method": "r²SCAN", "program": "dft", "energy_above_hull_meV_per_atom": 20}, "notes_on_the_results": {"notes": ["By their coarse meshes of k-points, the list's energies can be several meV off.", "Another structure of this formula, one built by analogy with a form of Sc₄Co₃Ru, in space group P4/mmm too but with its atoms arranged differently, lies 17 meV per atom below the crystal.", "The opposed moments on Sc are too small to count in the order's name, and over 0.5 μB they would make it ferrimagnetic.", "This is the lowest state found from 13 collinear starts. The list's distances and energies, per Co, are from rougher runs with fewer k-points, on the structure relaxed from parallel spins. With the two compared states relaxed and with the full k-points, the best other state lies 37 meV per Co higher. The list leaves out further states, from +74 up."]}}